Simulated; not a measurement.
{"formula": "C4H6N8S2", "space_group": "P2_1/c", "property": "point defect", "of": {"defect": "P on N's site", "site": ["N", "4e", 0.0027, 0.5654, 0.3876]}, "method": {"name": "r²SCAN+rVV10 supercell at one k-point, searched from several starting structures in PBEsol, corrected for its size, and set against HSE06's band edges", "program": "VASP 6.6.1, with our DFT code for the band edges and the permittivity, and pydefect 0.10.1 for the correction"}, "notes": ["Each charge's spin was chosen at a k-point that splits degenerate levels, and in PBEsol unless another came close there, so a higher one may be the true one. An electron that might trap itself beside it wasn't sought. Only the nearest neighbours are listed, so longer bonds may be left out.", "The remaining notes are on the crystal's structure and ground state.", "In a crystal of molecules, the gap in r²SCAN+rVV10 was typically 35 to 45% narrower than by G₀W₀ in our tests."], "caution": "Some of these results are doubtful; see the notes after them.", "values": {"stable_charges": null, "transition_levels": null, "formation_energy_with_fermi_level_at_valence_band_top_eV": null, "formation_energy_with_fermi_level_in_mid_gap_eV": null}, "structure": {"cell": {"a": 6.236, "b": 8.211, "c": 17.214, "beta": 99.94}, "sites": [["C", "4e", 0.07, 0.1833, 0.3277], ["C", "4e", 0.1444, 0.2085, 0.0291], ["C", "4e", 0.3225, 0.6194, 0.1656], ["C", "4e", 0.3964, 0.066, 0.1387], ["H", "4e", 0.2846, 0.6222, 0.1014], ["H", "4e", 0.3669, 0.0138, 0.1939], ["H", "4e", 0.3371, 0.4939, 0.1867], ["H", "4e", 0.4703, 0.5238, 0.6048], ["H", "4e", 0.4708, 0.6869, 0.1872], ["H", "4e", 0.4957, 0.671, 0.3499], ["N", "4e", 0.0027, 0.5654, 0.3876], ["N", "4e", 0.0097, 0.1541, 0.7306], ["N", "4e", 0.0691, 0.7152, 0.494], ["N", "4e", 0.146, 0.699, 0.1955], ["N", "4e", 0.1536, 0.6257, 0.4405], ["N", "4e", 0.1696, 0.225, 0.7815], ["N", "4e", 0.1806, 0.6995, 0.7569], ["N", "4e", 0.188, 0.117, 0.0947], ["S", "4e", 0.1821, 0.0514, 0.4037], ["S", "4e", 0.3509, 0.2102, 0.4842]], "relaxed_in": "r²SCAN+rVV10", "starting_structure": "a measured one from the Crystallography Open Database"}, "ground_state": {"method": "r²SCAN+rVV10", "program": "our DFT code", "energy_above_hull_meV_per_atom": 337, "magnetic_order": "none"}, "notes_on_the_results": {"notes": ["Charges from +2 to −4 were calculated, in a supercell of 160 atoms whose images lie 10.3 Å apart. There, at one mean-value k-point, away from Γ, VASP relaxed 29 defect structures with PBEsol, and then, with r²SCAN+rVV10, the best at each charge that the defect held. A relaxation stops, often at its first step in the second functional, once it is predicted to gain under 4 meV more in the first or 8 meV in the second, and that gain is counted. One that runs out of steps may have up to 50 meV left. The size correction (after Kumagai and Oba) uses a static permittivity of 3.2 to 4.1 by axis. Of three sites it is on the one that is lowest at a charge of 0, by 0.70 and 1.69 eV in PBEsol. Its other charges were started only there, and on another site its levels may differ. Of the eight sites that N has, only three were calculated.", "The band edges are HSE06's, by our DFT code, 4.6 eV apart. Aligned by the mean electrostatic potential, HSE06's valence-band top lies 0.47 eV below r²SCAN+rVV10's, and its conduction-band bottom 0.47 eV above r²SCAN+rVV10's, whose gap is 3.62 eV with the supercell's settings. Unless it is said below, a deep level stays put while those edges move, so its depth changes by that edge's shift.", "The defect's levels aren't settled, since at a charge of −3 and −4 the whole cell rearranged. Started from the same rearrangement, the perfect supercell gains nothing that matters in PBEsol, so the rearrangement is the defect's own, and reaches too far for this cell.", "The study goes on without counting those runs of the defect, so none of the numbers below is settled. That leaves no calculated state at a charge of −3 and −4, though one there may be stable. It may lie far lower, so any formation energy below may be far too high, and any charge beyond those that were calculated is a guess. As the Fermi level rises through the gap, the defect's charge goes from +1 to 0, then −1, then −2. (+1/0) lies 0.38 eV above the valence-band top and 4.17 eV below the conduction-band bottom. (0/−1) lies 3.62 eV above the valence-band top and 0.94 eV below the conduction-band bottom. (−1/−2) lies 3.91 eV above the valence-band top and 0.65 eV below the conduction-band bottom.", "At a charge of 0, it has 2 N at 1.62 to 1.69 Å, where N had 2 N at 1.29 to 1.35 Å, and lies 0.3 Å off the site. At a charge of −1, with one unpaired electron and 76% of the atoms' spin on two S, it has 2 N at 1.62 to 1.68 Å, where N had 2 N at 1.29 to 1.35 Å, and lies 0.3 Å off the site. At a charge of +1, with one unpaired electron and 42% of the atoms' spin on one S, one P and one N, it has 2 N at 1.65 to 1.68 Å, where N had 2 N at 1.29 to 1.35 Å. At a charge of −2, with two unpaired electrons and 76% of the atoms' spin on four S, it has 2 N at 1.62 to 1.69 Å, where N had 2 N at 1.29 to 1.35 Å.", "Formation energy, not settled: 1.02 eV with the Fermi level in mid-gap (0.64 eV at the valence-band top and −0.57 eV at the conduction-band bottom), with chemical potentials, counted from the elements at 0 K, of −1.51 eV for P and 0.00 eV for N, in equilibrium with elemental C, solid C₃H₆N₆ and solid PN₂H from the Materials Project. By these energies the crystal can't form from H₂ and N₂ at 1000 K and 1 bar (−0.71 eV for H and −1.03 eV for N), so, of the growths that its competing phases allow, the one that needs the least of those gases is taken, whether or not it is the best. Where the energy is below zero, the defect would form until it had moved the Fermi level. These energies put the crystal 329 meV per atom above its competing phases of other formulas, so it is taken as level with them, which narrows the chemical potentials' range or fixes them.", "At a charge of −1 the defect can capture a hole from the valence-band top, which frees 3.62 eV. Its luminescence isn't settled, since its levels aren't, so these numbers are only for information. The atoms then move, by 6.1 amu^½ Å in mass-weighted distance, and give 1.28 eV to phonons, so the emission peaks at 2.34 eV. Of that relaxation, 0.07 eV is the correction for the cell's size, mostly for the ions' polarisation beyond it. The motion and its forces are only those within the cell. By the forces that set off that motion, the phonons' mean energy is 36 meV, and so the Huang–Rhys factor is 35. That makes the band 0.51 eV wide at half its height in the cold, and 0.65 eV at 300 K. The two states' parabolas cross 1.1 eV up, which is the classical barrier to capture without light. Any error in HSE06's gap passes into these energies.", "At a charge of −2, −3 and −4 at least one starting structure didn't settle, or rearranged the whole cell, and is left out.", "These further numbers aren't settled. States at a charge of −3 and −4 aren't counted, since the whole cell rearranged. If they are counted, then by r²SCAN+rVV10's own states, at +2, +1, 0, −1, −2, −3 and −4, the uncounted state at a charge of −3 misses being stable by 0.34 eV, and the uncounted state at a charge of −4 misses being stable by 0.26 eV.", "The remaining notes are on the crystal's structure and ground state.", "Its volume ends 7% smaller and its cell's c ends 7% shorter than in the measured structure from which it began. The calculation leaves out thermal and zero-point expansion."], "on_the_method": {"known_error": "This sort of defect wasn't checked systematically, but donors' levels deeper than 0.1 eV were 0.4 eV from measured ones on average, and anion vacancies' 0.6 eV; formation energies were 0.5 eV off for Schottky and Frenkel pairs, nearly all in halides, and a like calculation of neutral oxygen vacancies was 0.8 eV off."}}, "run_times": {"this_property": ["Our DFT code, r²SCAN single point, 2 runs (80 atoms): 14 s (12 k-points) and 18 s (48 k-points) on 16 vCPUs (Intel Xeon).", "Our DFT code, r²SCAN single point with band energies, 3 runs (80 atoms): from 14 s (12 k-points, bands at 13 k-points) to 39 s (12 k-points, bands at 57 k-points) on 16 vCPUs (Intel Xeon), summing to 77 s.", "Our DFT code, HSE06 single point with band energies (80 atoms, 9 k-points, bands at 1 k-point): 3.0 min on 32 vCPUs (Intel Xeon).", "Our DFT code, r²SCAN DFPT Γ-point phonons, permittivity and Born charges with their ground state (80 atoms, 12 k-points, further k-points of its own for the field's response): 11 min on 16 vCPUs (Intel Xeon).", "pydefect, finite-size charge corrections, 32 runs: 2 to 4 s each on 4 vCPUs (AMD EPYC), summing to 89 s.", "Its runs, timed or not, include those on the perfect crystal, and any on an element, but not those behind its hull of competing phases."]}}